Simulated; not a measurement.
{"formula": "Y2PtGeSi", "space_group": "C2/m", "property": "electric field gradients and quadrupole couplings", "method": {"name": "r²SCAN", "program": "dft", "known_error": "These runs use the DFT code's usual PAW data, as the ground state did."}, "notes": ["The gradients are for atoms at rest. Vzz is the tensor's principal value of largest size. A coupling is the size of eQVzz/h, for the isotope's tabulated quadrupole moment Q (Stone, IAEA, INDC(NDS)-0833, 2021). A site's number counts its element's sites in the structure's order.", "Spin–orbit coupling is left out, which can move the gradients at and beside Pt. In our tests it moved some heavy elements' by next to nothing, and Bi's in Bi₂Se₃ by over half.", "We haven't compared a gradient at Pt with measurement, so the known error doesn't cover it.", "The gradients are those of the magnetic state, whose order, uneven filling of the orbitals or slight distortion can give a site a gradient or an asymmetry that the structure's symmetry forbids. Where it makes a site's atoms differ, the largest is given. An NQR line leaves out the hyperfine field of that order, which would split it."], "caution": "Some of these results are doubtful; see the notes after them.", "structure": {"cell": {"a": 10.414, "b": 4.281, "c": 10.345, "beta": 118.06}, "sites": [["Y", "4i", 0.0125, 0, 0.3297], ["Y", "4i", 0.1894, 0, 0.1112], ["Pt", "4i", 0.264, 0, 0.6523], ["Ge", "4i", 0.4795, 0, 0.1155], ["Si", "4i", 0.3608, 0, 0.4424]], "relaxed_in": "r²SCAN", "starting_structure": "a calculated one from the Open Quantum Materials Database"}, "values": {"sites": {"Y1": {"Vzz_1e21_V_per_m2": -2.84, "asymmetry": 0.32}, "Y2": {"Vzz_1e21_V_per_m2": -2.71, "asymmetry": 0.14}, "Pt": {"Vzz_1e21_V_per_m2": 23.1, "asymmetry": 0.61, "Vzz_axis": "at 87° to its shortest bond (to Si)"}, "Ge": {"Vzz_1e21_V_per_m2": 9.61, "asymmetry": 0.58, "isotope": "73Ge", "quadrupole_coupling_size_MHz": 45.6, "highest_NQR_line_MHz": 7.38}, "Si": {"Vzz_1e21_V_per_m2": 3.63, "asymmetry": 0.49}}}, "ground_state": {"method": "r²SCAN", "program": "dft", "energy_above_hull_meV_per_atom": 25, "magnetic_order": "ferromagnetic"}, "notes_on_the_results": {"notes": ["By Löwdin's projections in the DFT code, Pt's d orbitals hold 8.96 electrons, and dxy + dx²−y² − (dxz + dyz)/2 − dz² is −0.04, with z along the axis of Vzz. These counts move charge from anions to cations, so they compare only between sites with like neighbours, and to about 0.03 electron. A positive imbalance makes Vzz more positive, but uneven p orbitals, which aren't counted, often outweigh it.", "The gradient at Pt is what is left of large parts that cancel.", "At Y1, Y2, Ge and Si, a coarser mesh of k-points may change the gradient by up to a quarter, or by 0.04 × 10²¹ V/m² where it is small.", "The remaining notes are on the crystal's structure and ground state.", "DFT often gives a metal weak moments that the real one lacks, so this one's may not be real."]}, "run_times": {"this_property": ["r²SCAN single point with electric field gradients (10 atoms, 2,304 k-points, spin-polarised): 3.4 min on 16 vCPUs (Intel Xeon).", "r²SCAN single point with electric field gradients on a coarser k-mesh as a check (10 atoms, 960 k-points, spin-polarised): 3.0 min on 16 vCPUs (Intel Xeon).", "r²SCAN single point (10 atoms, 480 k-points, spin-polarised): 70 s on 16 vCPUs (AMD EPYC).", "Together these used 2.0 vCPU-hours."]}}